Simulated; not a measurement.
{"material": "amorphous Si₆₂Al₃₈ oxynitride with 50% N", "nominal_atomic_percent": {"Al": 15.52, "N": 29.58, "O": 29.58, "Si": 25.33}, "how_its_cells_were_made": "The learned potential PET-MAD-S 1.6 cooled 6 melts of about 99 atoms (starting temperature 3700 to 4200 K) at 81 to 93 K/ps, with its pressure corrected to DFT's, to 45% of their starting temperature, and then to 300 K in a few ps. VASP, in r²SCAN+rVV10 without spin, then relaxed each glass's atoms and volume at 0 K. Springs kept the hot anions from pairing. So fast a quench leaves more disorder than a real glass has, and the composition may really crystallise or unmix.", "cell": "Number 3 of 6. One cell's values scatter about the glass's.", "atoms_in_the_cell": {"Al": 16, "N": 30, "O": 29, "Si": 25}, "structure": {"method": "A learned potential's quench, last relaxed in r²SCAN+rVV10 by our DFT code.", "cubic_cell_side_angstrom": 10.638, "positions_angstrom": {"Al": [[0.6, 7.96, 5.3], [6.01, 9.72, 4.92], [10.57, 10.4, 3.48], [10.42, 5.1, 6.18], [10.44, 9.34, 8.79], [2.17, 0.01, 6.24], [9.83, 0.96, 0.71], [3.38, 2.62, 9.57], [2.39, 9.53, 2.89], [5.68, 7.34, 6.84], [8.55, 3.62, 4.3], [6.64, 9.26, 1.81], [1.81, 2.08, 2.43], [4.27, 9.98, 0.62], [5.62, 7.73, 10.53], [9.9, 0.0, 6.4]], "N": [[7.05, 4.74, 4.51], [8.96, 10.0, 7.83], [2.99, 7.69, 3.19], [3.81, 3.62, 0.43], [9.32, 0.17, 2.23], [6.5, 2.92, 6.51], [6.51, 5.73, 7.23], [5.05, 8.34, 1.56], [7.16, 3.71, 9.02], [6.54, 0.99, 8.74], [0.62, 1.38, 6.74], [3.17, 10.04, 4.5], [7.8, 1.9, 4.2], [1.64, 2.96, 9.04], [8.36, 1.6, 10.58], [6.05, 10.45, 0.62], [0.49, 0.33, 9.52], [5.51, 5.96, 9.97], [0.98, 1.23, 3.86], [1.31, 8.06, 8.73], [0.61, 3.82, 5.0], [5.14, 8.19, 5.29], [0.71, 8.73, 3.48], [7.03, 9.83, 3.47], [3.62, 1.64, 2.6], [9.57, 4.17, 2.9], [2.46, 9.93, 1.16], [6.22, 8.93, 7.86], [3.18, 9.81, 7.5], [2.34, 7.62, 5.88]], "O": [[5.93, 2.31, 0.75], [9.9, 8.05, 10.07], [5.19, 3.61, 2.91], [3.28, 0.92, 10.12], [8.81, 4.24, 6.11], [0.65, 9.53, 6.24], [5.23, 6.17, 3.12], [5.25, 0.95, 4.79], [0.81, 6.03, 3.35], [9.32, 10.47, 4.76], [4.58, 2.84, 8.37], [7.19, 4.86, 1.83], [1.18, 7.45, 1.03], [2.85, 1.78, 5.48], [8.09, 6.27, 9.38], [4.4, 8.91, 9.82], [0.86, 5.05, 7.5], [3.0, 5.25, 9.18], [0.93, 1.5, 0.99], [1.65, 3.78, 2.45], [3.53, 6.21, 1.03], [9.17, 4.08, 0.17], [9.18, 6.39, 1.25], [4.09, 7.53, 7.82], [0.63, 5.59, 9.98], [6.95, 0.18, 6.19], [7.37, 8.13, 0.42], [10.13, 6.74, 5.72], [9.69, 2.66, 8.57]], "Si": [[6.18, 4.87, 3.12], [2.52, 8.12, 7.5], [0.48, 1.87, 8.46], [3.71, 1.06, 4.2], [6.72, 1.13, 10.56], [4.25, 7.05, 2.22], [1.14, 2.24, 5.26], [4.02, 5.2, 10.47], [7.27, 10.31, 7.83], [6.13, 2.57, 8.16], [0.8, 7.19, 10.11], [6.75, 5.39, 8.93], [8.58, 3.04, 9.72], [1.3, 7.35, 2.63], [0.54, 4.42, 3.38], [6.65, 1.69, 5.4], [4.56, 9.17, 8.23], [8.59, 7.17, 10.61], [1.83, 0.39, 0.06], [8.23, 0.37, 3.51], [8.79, 4.82, 1.56], [1.49, 4.66, 8.9], [3.51, 8.26, 4.84], [4.64, 2.77, 1.64], [7.13, 4.55, 6.16]]}}, "density": {"method": "The volume that VASP's r²SCAN+rVV10 gave after the learned potential's quench.", "known_error": "It was 4% from the measured density (root mean square) in 45 oxide glasses and dense films.", "g_per_cm3": 2.78}, "thermal_conductivity": {"method": "Calculated by the harmonic theory of Allen and Feldman, in r²SCAN+rVV10 without spin, by our plane-wave PAW DFT code. That relaxed the cell's atoms again at its volume, to 0.003 eV/Å, and found its force constants by perturbation theory, at 500 eV and Γ. They were interpolated to 4×4×4 wavevectors, with the long-ranged forces of the Born charges. A mode's diffusivity sums its couplings to the others by the heat flux, and we gave that sum's delta function a Gaussian's standard deviation of 1.6 meV, which is four spacings of the lower half of the modes. The modes have Bose–Einstein statistics, and the structure is frozen at every temperature. Anharmonicity, the long free paths of sound waves, any electrons' heat and a film's interfaces are left out.", "known_error": "It usually reads low, and it failed its check on films. For about 55 bulk oxide glasses at room temperature, it gave a median 0.8 of the measured value, and 0.65 to 1.1 for eight in ten. About a quarter of those were measured as diffusivities, which we multiplied by our own heat capacities. For 19 oxide and nitride films the median was 0.8 too, but that range was 0.5 to 1.6, and it predicted the changes between one laboratory's films no better than assuming none. In–Zn and In–Ga–Zn oxides read 0.45 to 0.75, and no oxide of Hf or Zr could be checked. Other temperatures are nearly unchecked, and the cold values can be much lower still, as Si₃N₄'s was at 100 K.", "at_300_k_w_per_m_k": 1.23, "along_x_y_and_z_at_300_k_w_per_m_k": [1.3, 1.13, 1.25], "by_temperature_w_per_m_k": {"100 K": 0.487, "150 K": 0.756, "200 K": 0.96, "250 K": 1.11, "300 K": 1.23, "400 K": 1.38, "500 K": 1.47, "600 K": 1.53}}, "dielectric_response": {"method": "Perturbation theory in r²SCAN+rVV10 by our DFT code, on a shifted 2×2×2 mesh, with the ions' part from the harmonic modes at Γ. One soft mode can dominate that part in a cell.", "known_error": "These weren't themselves checked against measurements. In 356 oxide cells both constants were a median 2% above those of a method in VASP, whose static constant erred by about 25% against measured oxides. That one was 1.6 to 1.8 times too high for five of nine films with much La or Zr, and only 0.4 to 0.6 of the four highest measured constants, those of Nb₂O₅, SrTa₂O₆, LaLuO₃ and a bismuth borate.", "electronic_dielectric_constant": 3.2, "static_dielectric_constant": 7.14, "mean_born_charges_e": {"Al": 2.65, "N": -2.25, "O": -1.92, "Si": 3.23}}, "run_times": ["r²SCAN+rVV10 relaxation, perturbation theory with a field and Allen–Feldman sums in our DFT code (100 atoms): 379 s on 16 vCPUs (AMD EPYC)."]}